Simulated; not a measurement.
{"subject": "Segregation of Ta in place of Ru to the Σ3 (112)[1-10] symmetric tilt boundary of RuAl (CsCl type)", "series": ["Guests in place of Ru at the Σ3 (112)[1-10] symmetric tilt boundary of RuAl (CsCl type), in which the guest changes", "Ta in place of Ru at the grain boundaries of RuAl (CsCl type), in which the boundary changes"], "method": "Plane-wave PAW r²SCAN, at a cutoff of 450 eV, with no spin–orbit coupling, zero-point energy or entropy. The periodic cell has 176 sites and one guest for every 0.87 nm² of the boundary, 9.9 Å from its images. Its size is fixed, and its second boundary, whose atoms are held, is 13.5 Å away. The learned potential PET-MAD proposed forms at the boundary from 30 starts. r²SCAN relaxed 3 of those forms, mostly the likeliest to be lowest. The perfect crystal, in a cell of 128 sites, was searched likewise. Throughout, the perfect crystal included, the guest replaces one Ru atom. It may prefer another sort of site, which isn't compared here. A guest beside a vacancy wasn't tried, and a large one may lie lower there. Relaxations ran to 0.015 eV/Å, looser than the program's default, on 4 k-points with a Gaussian smearing of 0.25 eV. Each energy is a single point on 24 k-points, at a smearing of 0.15 eV, with a search for lower electronic states, extrapolated to no smearing. In those the program solves a few k-points and interpolates to the rest, which isn't its default, and the search's trials take a coarser mesh. The other cells' meshes are about as dense. The other methods are such single points on r²SCAN's lowest structures, scaled to their own volume of RuAl: PBEsol (360 eV, lengths × 0.9975) and RPBE (360 eV, lengths × 1.0131). Neighbours are an element's atoms up to 1.25 times as far as its nearest. A segregation energy is a form's energy less that of the guest's lowest form in the perfect crystal, so a negative one means that the boundary binds it. Whether the guest would dissolve or precipitate isn't tested.", "known_errors": "In our tests on 6 cases in conducting compounds, twice the area moved the lowest segregation energy by 0.03 eV on average (3% of the mean size, and at most 0.05 eV), and the change in the work of separation by 0.02 eV on average (2% of the mean size, and at most 0.03 eV). Harder searches on other potentials found a form over 0.05 eV lower, in the bulk or at the boundary, in 1 of 20 random cases, and on the faces in 1 of 20. The wider cells were of NiAl, RuAl and TiN, the searches were in those, ZrN and TaN, and neither had a silicide or an antisite.", "lab_check": "Too few measurements could be compared to pass or fail our segregation energies in conducting compounds. Against the only one, a loosely measured free energy in NiAl, r²SCAN bound the guest too strongly, by 438% of the measured size.", "clean_boundary": {"method": "r²SCAN", "crystal": "CsCl type", "sigma": 3, "disorientation_deg": 60.0, "energy_J_m2": 0.633, "excess_volume_A": 0.14, "work_of_separation_J_m2": 4.86, "roomiest_hole_radius_A": 1.87, "roomiest_hole_radius_in_the_bulk_A": 1.67, "repeat_in_coincidence_cells": 1, "found_by": "A search of 1,492 trials on interatomic potentials, ranked by the learned PET-MAD, varied the grains' slide, the boundary's number of atoms and its repeat, at the crystal's composition. r²SCAN relaxed the lowest candidates, and this is the lowest of those that ended soundly, or the simplest that ties with it."}, "doubts": ["Some of these results are doubtful; see the notes after them."], "in_the_perfect_crystal": [{"form": "in place of Ru", "r²SCAN": {"site_without_the_guest": {"neighbours": "8 Al at a mean 2.58 Å and 6 Ru at a mean 2.98 Å", "Voronoi_volume_A3": 13.3}, "guest_to_neighbours_A": {"Al": [2.77, 2.77, 2.77, 2.77, 2.77, 2.77, 2.77, 2.77], "Ru": [2.81, 2.82, 2.83, 2.83, 2.83, 2.83]}, "guest_Voronoi_volume_A3": 14.6, "largest_move_of_the_host_A": 0.19, "guest_Bader_charge_e": 0.81}}], "at_the_boundary": [{"form": "in place of Ru, 1.3 Å from the plane", "such_places_per_nm2": 9.18, "r²SCAN": {"site_without_the_guest": {"neighbours": "6 Ru at a mean 2.89 Å and 7 Al at a mean 2.62 Å", "Voronoi_volume_A3": 13.6}, "guest_to_neighbours_A": {"Ru": [2.45, 2.73, 2.73, 2.88, 2.96, 2.97], "Al": [2.67, 2.8, 2.8, 2.81, 2.83, 2.83, 2.89]}, "guest_Voronoi_volume_A3": 14.7, "largest_move_of_the_host_A": 0.29, "guest_Bader_charge_e": 0.85, "segregation_energy_eV": -0.72}}, {"form": "in place of Ru, 2.5 Å from the plane (the tightest site)", "such_places_per_nm2": 9.18, "r²SCAN": {"site_without_the_guest": {"neighbours": "8 Al at a mean 2.58 Å and 6 Ru at a mean 3.01 Å", "Voronoi_volume_A3": 13.3}, "guest_to_neighbours_A": {"Ru": [2.66, 2.66, 2.81, 3.0, 3.03, 3.03], "Al": [2.69, 2.75, 2.75, 2.75, 2.77, 2.77, 2.78, 2.84]}, "guest_Voronoi_volume_A3": 14.6, "largest_move_of_the_host_A": 0.26, "guest_Bader_charge_e": 0.73, "segregation_energy_eV": 0.1}}, {"form": "in place of Ru, on the plane (the roomiest site)", "such_places_per_nm2": 4.59, "r²SCAN": {"site_without_the_guest": {"neighbours": "8 Al at a mean 2.64 Å and 6 Ru at a mean 2.98 Å", "Voronoi_volume_A3": 14.0}, "guest_to_neighbours_A": {"Al": [2.71, 2.72, 2.77, 2.82, 2.82, 2.86, 2.88, 2.88], "Ru": [2.72, 2.73, 2.75, 2.99, 2.99, 3.02]}, "guest_Voronoi_volume_A3": 15.1, "largest_move_of_the_host_A": 0.22, "guest_Bader_charge_e": 0.74, "segregation_energy_eV": 0.21}}], "lowest_form": {"segregation_energy_eV": {"r²SCAN": -0.72, "PBEsol": -0.74, "RPBE": -0.68}, "agreement": "The methods agree on the sign. In r²SCAN, PBEsol and RPBE the boundary binds the guest. They span 0.06 eV, or 8% of the largest."}, "cohesion": {"method": "The cell is parted at the weakest cut that was found for the clean boundary (others may be as weak) by 13 Å of vacuum, with a dipole correction, and relaxed. The change in the work of separation is the guest's energy on the faces less that in its lowest form at the boundary (Rice and Wang's measure), so a positive one strengthens it and a negative one embrittles it. This is ideal brittle parting, with no plasticity, and it matters only as far as the guest gathers there. r²SCAN relaxed 3 of the potential's forms on the faces.", "lab_check": "Too few measurements could be compared to pass or fail our changes to cohesion in conducting compounds. r²SCAN had the right sign for 0 of 2 guests that mechanical tests find to strengthen NiAl's boundaries, or for 2 of 2 with the guest left where the cut finds it. No other compound was checked.", "doubts": ["Some of these results are doubtful; see the notes after them."], "with_the_guest_in_its_lowest_form_on_or_just_under_either_face": {"form": "1.1 Å beyond the outermost plane of a face that ends in Al and Ru, with one Ru site left empty on the other face", "r²SCAN": {"site_without_the_guest": {"neighbours": "5 Al at a mean 2.57 Å and 3 Ru at a mean 2.85 Å"}, "guest_to_neighbours_A": {"Ru": [2.38, 2.38, 2.4], "Al": [2.75, 3.11, 3.12]}, "largest_move_of_the_host_A": 0.33, "guest_Bader_charge_e": 0.71, "change_in_work_function_eV": -0.41, "segregation_energy_eV": -1.7}, "change_in_work_of_separation_eV_per_guest": {"r²SCAN": -0.99, "PBEsol": -1.26, "RPBE": -0.98}, "at_this_coverage": {"r²SCAN": {"J_m2": -0.18, "percent_of_the_clean_work": -3.7}}, "agreement": "The methods agree on the sign. In r²SCAN, PBEsol and RPBE it lowers the work of separation of the boundary. They span 0.28 eV, or 22% of the largest."}, "with_the_guest_left_where_that_cut_finds_it": "the same form", "notes_on_the_results": {"doubts": ["In r²SCAN, on the faces, the cell without the guest is magnetic, which may be an artefact."]}}, "structure": {"about": "The lowest form at the boundary, relaxed in r²SCAN, in Å, from the guest outwards. The boundary is normal to z.", "cell": [[8.437, 5.167, 0.0], [-8.437, 5.167, 0.0], [0.0, 0.0, 27.069]], "atoms": "Ta 0.00 0.00 0.00; Ru 0.00 -0.34 2.43; Al 0.00 2.66 -0.20; Ru -2.09 1.39 1.08; Ru 2.09 1.39 1.08; Al -2.26 0.79 -1.46; Al 2.26 0.79 -1.45; Al 0.00 -2.80 -0.18; Al -2.22 -1.23 1.25; Al 2.22 -1.23 1.25; Ru 0.00 1.50 -2.45; Al 0.00 -1.07 -2.68; Ru 2.03 -1.77 -1.24; Ru -2.03 -1.77 -1.24; Al 0.00 2.25 2.50; Al 0.00 -2.90 2.54; Ru -2.13 3.33 -1.31; Ru 2.14 3.33 -1.32; Ru 4.24 -0.11 -0.10; Ru -4.24 -0.11 -0.10; Al 2.12 0.61 3.65; Al -2.12 0.61 3.65; Ru 2.11 -0.16 -3.79; Ru -2.11 -0.16 -3.79; Ru 0.00 -3.61 -2.58; Ru 2.12 -3.75 1.16; Ru -2.12 -3.75 1.16; Ru -2.11 -1.98 3.65; Ru 2.11 -1.98 3.65; Al 0.00 4.13 -2.59; Ru 4.24 -0.25 2.44; Ru -4.25 -0.25 2.44; Al -4.25 2.45 -0.22; Al 4.25 2.45 -0.22; Al -2.10 2.43 -3.77; Al 2.10 2.43 -3.77; Al -4.20 -1.01 -2.59; Al 4.21 -1.01 -2.59; Al 0.00 0.68 -5.00; Al 0.00 -1.17 4.93; Ru 0.00 5.08 -0.10; Ru 0.00 1.42 4.88; Al -2.07 -2.72 -3.78; Al 2.08 -2.72 -3.78; Ru -2.09 3.20 3.60; Ru 2.10 3.20 3.60; Ru -4.27 1.59 -2.62; Ru 4.28 1.59 -2.62; Ru 0.00 -1.91 -5.06; Al -4.21 2.31 2.53; Al 4.22 2.31 2.53; Ru 0.00 4.88 2.44; Ru 0.00 3.25 -5.01; Ru 0.00 -3.74 4.92; Al 0.00 4.00 4.91; Ru -2.11 -0.26 6.09; Ru 2.11 -0.26 6.09; Al -6.33 0.75 -1.37; Al 6.33 0.75 -1.37; Al 6.32 -1.17 1.15; Al -6.32 -1.17 1.15; Al -4.22 -1.16 4.91; Al 4.23 -1.16 4.91; Al -4.22 0.66 -5.03; Al 4.22 0.66 -5.03; Ru -4.22 1.43 4.90; Ru 4.22 1.43 4.90; Al 2.12 -1.03 -6.22; Al -2.12 -1.03 -6.22; Al 0.00 -4.50 -5.01; Ru -2.11 1.55 -6.21; Ru 2.11 1.55 -6.21; Ru -4.22 -1.92 -5.01; Ru 4.22 -1.92 -5.01; Al 2.10 2.32 6.07; Al -2.11 2.32 6.07; Al -2.11 -2.85 6.09; Al 2.11 -2.85 6.09; Al 0.00 0.58 7.33; Al -6.34 0.61 3.68; Al 6.34 0.61 3.68; Ru -6.33 -0.16 -3.78; Ru 6.33 -0.16 -3.78; Ru 0.00 -0.20 -7.45; Ru -2.11 -3.62 -6.22; Ru 2.11 -3.62 -6.22; Ru 0.00 -2.01 7.34; Al 0.00 2.37 -7.46; Ru 0.00 3.16 7.33; Al 0.00 -2.80 -7.48; Al -4.22 0.58 7.33; Al 4.22 0.58 7.33; Ru 4.22 -0.20 -7.46; Ru -4.22 -0.20 -7.46; Al 0.00 -4.59 7.34; Ru 4.22 -2.00 7.33; Ru -4.22 -2.00 7.33; Ru -6.33 -0.27 6.09; Ru 6.33 -0.27 6.09; Al 2.11 -1.10 8.52; Al -2.11 -1.10 8.52; Al -4.22 2.37 -7.46; Al 4.22 2.37 -7.46; Ru 2.11 1.48 8.53; Ru -2.11 1.48 8.53; Al 2.11 0.67 -8.63; Al -2.11 0.67 -8.63; Al -6.32 -1.03 -6.21; Al 6.33 -1.03 -6.21; Ru 0.00 4.96 -7.45; Ru 2.11 -1.92 -8.64; Ru -2.11 -1.92 -8.65; Ru 2.11 3.25 -8.64; Ru -2.11 3.25 -8.64; Ru 2.11 -3.69 8.53; Ru -2.11 -3.69 8.53; Ru 0.00 -0.26 9.76; Al 0.00 -1.11 -9.86; Ru 0.00 1.47 -9.92; Al 0.00 2.32 9.77; Al 0.00 -2.85 9.78; Ru 0.00 -3.70 -9.92; Ru 4.22 -0.26 9.76; Ru -4.22 -0.26 9.76; Al 0.00 4.06 -9.86; Al 6.33 -1.10 8.53; Al -6.33 -1.10 8.53; Al 6.33 0.67 -8.64; Al -6.33 0.67 -8.64; Al 4.22 -1.11 -9.87; Al -4.22 -1.11 -9.87; Ru 4.22 1.47 -9.92; Ru -4.22 1.47 -9.92; Al -4.22 2.32 9.77; Al 4.22 2.32 9.77; Ru 0.00 4.91 9.77; Al 2.11 0.63 10.95; Al -2.11 0.63 10.95; Ru -2.11 -0.26 -11.12; Ru 2.11 -0.26 -11.12; Ru 2.11 -1.96 10.96; Ru -2.11 -1.96 10.96; Al -2.11 2.35 -11.01; Al 2.11 2.35 -11.01; Al -2.11 -2.82 -11.01; Al 2.11 -2.82 -11.01; Ru 2.11 3.21 10.96; Ru -2.11 3.21 10.96; Al 0.00 -1.14 12.18; Ru 0.00 1.44 12.24; Al 0.00 0.73 -12.38; Ru 0.00 -1.88 -12.38; Al 6.33 0.63 10.95; Al -6.33 0.63 10.95; Ru 0.00 -3.73 12.24; Ru -6.33 -0.26 -11.12; Ru 6.33 -0.26 -11.12; Ru 0.00 3.29 -12.38; Al 0.00 4.03 12.18; Al -4.22 -1.14 12.18; Al 4.22 -1.14 12.18; Ru 4.22 1.44 12.24; Ru -4.22 1.44 12.24; Al -4.22 0.73 -12.38; Al 4.22 0.73 -12.38; Al 0.00 -4.44 -12.38; Ru -4.22 -1.88 -12.38; Ru 4.22 -1.88 -12.38; Ru -2.11 -0.26 13.44; Ru 2.11 -0.26 13.44; Al -2.11 2.35 13.33; Al 2.11 2.35 13.33; Al -2.11 -2.82 13.33; Al 2.11 -2.82 13.33; Ru -6.33 -0.26 13.44; Ru 6.33 -0.26 13.44"}, "notes_on_the_results": {"doubts": ["In r²SCAN, at the boundary, the cell without the guest is magnetic, which may be an artefact."]}, "run_times": ["relaxations with the learned potential PET-MAD, which propose the guest's sites, 3 runs (128 to 176 atoms): 61 to 287 s each on 16 vCPUs (AMD EPYC, Intel Xeon).", "r²SCAN relaxation, 7 runs (128 to 176 atoms): 93 to 502 s each on 8 vCPUs (AMD EPYC, Intel Xeon).", "r²SCAN single point, with a search for lower electronic states, in the DFT code (128 atoms): 162 s on 16 vCPUs (AMD EPYC).", "r²SCAN single point, with a search for lower electronic states, in the DFT code, 7 runs (128 to 176 atoms): 36 to 101 s each on one H200.", "PBEsol stresses of the perfect crystal, for its lattice, in the DFT code (2 atoms): 5 s on 16 vCPUs (AMD EPYC).", "PBEsol single point, with a search for lower electronic states, in the DFT code, 6 runs (128 to 176 atoms): 17 to 38 s each on one H200.", "RPBE stresses of the perfect crystal, for its lattice, in the DFT code (2 atoms): 5 s on 16 vCPUs (AMD EPYC).", "RPBE single point, with a search for lower electronic states, in the DFT code, 3 runs (128 to 176 atoms): 21 to 30 s each on one H200.", "RPBE single point, with a search for lower electronic states, in the DFT code, 3 runs (128 to 176 atoms): 21 to 61 s each on one H100.", "r²SCAN relaxation, 5 runs (176 atoms): 25 to 70 s each on one H200.", "r²SCAN relaxation (176 atoms): 29 s on one H100."]}